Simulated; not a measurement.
{"formula": "K3SrF7", "space_group": "Cm", "property": "magnetic ground state among collinear orders", "method": {"name": "r²SCAN", "program": "dft", "known_error": "On insulators without a U in our tests, it told rightly whether a magnet has a net moment or is an antiferromagnet in 124 of 135, missed measured ordered moments by 0.4 μB on average, and gave an order to 9 of 22 that really have none. Its competing phases and elements may have used any of our builds. Put on one zero, their energies agreed within 0.13 meV per atom in nine of ten, but about one magnetic run in fifty ended in another state."}, "notes": ["The moments are spins alone, and a site's is that within a sphere whose radius is about 0.4 of its atom's shortest bond.", "A label such as F4 counts that element's sites, in the structure's order.", "Where the moments lie on non-metals, the gap in r²SCAN can be far narrower than a hybrid functional's."], "caution": "Some of these results are doubtful; see the notes after them.", "structure": {"cell": {"a": 8.982, "b": 9.471, "c": 6.785, "beta": 131.61}, "sites": [["K", "2a", 0, 0, 0], ["K", "4b", 0.0046, 0.2801, 0.5736], ["Sr", "2a", 0.5733, 0, 0.1439], ["F", "2a", 0.3788, 0, 0.2622], ["F", "2a", 0.6575, 0, 0.8815], ["F", "2a", 0.9034, 0, 0.544], ["F", "4b", 0.0998, 0.2429, 0.262], ["F", "4b", 0.4, 0.2234, 0.8789]], "relaxed_in": "r²SCAN", "starting_structure": "a calculated one from the Alexandria database"}, "values": {"magnetic_order": "antiferromagnetic", "kind_of_order_is_decided_in_this_method": true, "net_moment_μB_per_formula_unit": 0.0, "site_moments_μB": {"F4": [0.48, -0.48], "F5": [0.47, -0.47]}, "list_of_orders": [{"order": "the ground state's order (spins opposed in all of the F4–F5 pairs at 3.14 Å, all of the F5–F5 pairs at 4.23 Å and all of the F4–F4 pairs at 4.49 Å)", "energy_meV_per_magnetic_atom": -2.3}, {"order": "spins opposed in all of the F4–F5 pairs at 3.14 Å, none of the F5–F5 pairs at 4.23 Å and all of the F4–F4 pairs at 4.49 Å", "energy_meV_per_magnetic_atom": -2.3}, {"order": "spins opposed in all of the F4–F5 pairs at 3.14 Å, all of the F5–F5 pairs at 4.23 Å and none of the F4–F4 pairs at 4.49 Å", "energy_meV_per_magnetic_atom": -2.3}, {"order": "parallel spins", "energy_meV_per_magnetic_atom": 0}]}, "ground_state": {"method": "r²SCAN", "program": "dft", "energy_above_hull_meV_per_atom": 82}, "notes_on_the_results": {"notes": ["By their coarse meshes of k-points, the list's energies can be several meV off.", "Spins are parallel out to 1.97 Å, and opposed in all of the F4–F5 pairs at 3.14 Å and in all of the F5–F5 pairs at 4.23 Å. The spins form (110) layers 0.9 to 1.8 Å apart, two up and two down.", "This is the lowest state found from 18 collinear starts. The list's distances and energies, per magnetic atom, are from rougher runs with fewer k-points, on the structure relaxed from parallel spins. With the full k-points, and relaxed only where that promised a gain, this state lies 2.2 meV per magnetic atom below parallel spins. Relaxing this order promised next to no gain, so its structure is the one to which the parallel start relaxed. The list leaves out further states, from −2.2 up. The atoms that count as magnetic here are 4/7 of the F."]}}